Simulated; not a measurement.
{"formula": "ScTi3", "space_group": "Pmm2", "property": "magnetic ground state among collinear orders", "method": {"name": "r²SCAN", "program": "dft", "known_error": "On metals with no moment on V to Ni or in an f shell in our tests, it told rightly whether a magnet has a net moment or is an antiferromagnet in 4 of 7, gave moments to 7 of 18 that have no magnetic order, and made weak magnets' moments several times too large. Its competing phases and elements may have used any of our builds. Put on one zero, their energies agreed within 0.13 meV per atom in nine of ten, but about one magnetic run in fifty ended in another state."}, "notes": ["The moments are spins alone, and a site's is that within a sphere whose radius is about 0.4 of its atom's shortest bond.", "A label such as Ti2 counts that element's sites, in the structure's order."], "caution": "Some of these results are doubtful; see the notes after them.", "values": {"magnetic_order": "antiferromagnetic", "kind_of_order_is_decided_in_this_method": true, "net_moment_μB_per_formula_unit": 0.0, "site_moments_μB": {"Ti2": [0.18, -0.18], "Ti3": [0.47, -0.47]}, "list_of_orders": [{"order": "the ground state's order (spins opposed in all of the Ti2–Ti3 pairs at 2.87 Å and none at 4.36 Å)", "energy_meV_per_magnetic_atom": -2.3}, {"order": "spins opposed in all of the Ti1–Ti3 pairs at 2.91 Å", "energy_meV_per_magnetic_atom": 0}, {"order": "spins opposed in all of the Ti2–Ti3 pairs at 2.87 Å and all at 4.36 Å", "energy_meV_per_magnetic_atom": 0.8}]}, "structure": {"cell": {"a": 3.021, "b": 4.735, "c": 5.28}, "sites": [["Sc", "1a", 0, 0, 0], ["Ti", "1b", 0, 0.5, 0.3402], ["Ti", "1c", 0.5, 0, 0.4984], ["Ti", "1d", 0.5, 0.5, 0.811]], "relaxed_in": "r²SCAN", "starting_structure": "a calculated one from the Alexandria database"}, "ground_state": {"method": "r²SCAN", "program": "dft", "energy_above_hull_meV_per_atom": 78}, "notes_on_the_results": {"notes": ["By their coarse meshes of k-points, the list's energies can be several meV off.", "Spins are opposed in all of the Ti3–Ti3 pairs at 3.02 Å. The spins form alternating (101) layers, 2.6 Å apart. DFT often gives a metal weak moments that the real one lacks, so this one's may not be real.", "This is the lowest state found from 13 collinear starts. The list's distances and energies, per magnetic atom, are from rougher runs with fewer k-points, on the structure relaxed from parallel spins. With the two compared states relaxed and with the full k-points, this state lies 3.2 meV per magnetic atom below the state that parallel spins led to. Some spins of a parallel start turned over by themselves, so there is no relaxed parallel state to compare with. The list leaves out the state without moments, which lies at +0.9. The atoms that count as magnetic here are 1/3 of the Ti."]}}